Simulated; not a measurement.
{"formula": "Ca2Au2Ga3", "space_group": "C2/m", "property": "plasma frequency and Fermi velocity", "method": {"name": "r²SCAN", "program": "The DFT code and BoltzTraP2 26.3.1", "known_error": "In our tests on 28 metals, its plasma frequencies missed the measured ones by 13% in the median and were mostly too high, most of all in the magnets Fe and FeSn, at 1.7 and 2.6 times the measured."}, "notes": ["BoltzTraP2 interpolated the bands from 2871 irreducible k-points. The sums over the Fermi surface are at 300 K, without spin–orbit coupling. The plasma frequency is Drude's, unscreened. All electrons are taken to have one mean free path λ, which isn't calculated. Correlations that make electrons heavier are left out."], "structure": {"cell": {"a": 10.537, "b": 4.407, "c": 6.823, "beta": 114.81}, "sites": [["Ca", "4i", 0.3474, 0, 0.2244], ["Au", "4i", 0.3587, 0, 0.7622], ["Ga", "2a", 0, 0, 0], ["Ga", "4i", 0.1029, 0, 0.4328]], "relaxed_in": "r²SCAN", "starting_structure": "a calculated one from the Alexandria database"}, "values": {"plasma_frequency_eV": 4.68, "rms_fermi_velocity_1e5_m_per_s": 6.43, "resistivity_times_mean_free_path_1e-16_ohm_m2": 15.9, "lowest_plasma_frequency_eV": 3.93, "highest_plasma_frequency_eV": 5.11, "resistivity_times_mean_free_path_along_best_axis_1e-16_ohm_m2": 14.0, "resistivity_times_mean_free_path_along_worst_axis_1e-16_ohm_m2": 21.5}, "ground_state": {"method": "r²SCAN", "program": "dft", "energy_above_hull_meV_per_atom": 97, "magnetic_order": "none"}, "notes_on_the_results": {"notes": ["The plasma frequency is 5.11 eV along b, 4.92 at 12° from [101] and 3.93 at 14° from [10−1], with a root mean square of 4.68. On their own k-mesh, these sums have 0.42 states per eV and atom at the Fermi level.", "The resistivity times λ is 14.0 × 10⁻¹⁶ Ω m² along b, 14.3 at 20° from the normal to the bc plane and 21.5 at 20° from c, with a harmonic mean of 15.9."]}, "run_times": {"this_property": ["r²SCAN single point with band energies, 8 runs (7 atoms, 300 k-points): from 9 s (bands at 144 k-points) to 30 s (bands at 1,102 k-points) on 16 vCPUs, summing to 2.1 min.", "BoltzTraP2, band interpolation and Boltzmann transport, 4 runs (7 atoms): from 12 s (4 bands, 396 irreducible k-points) to 55 s (5 bands, 2,871 irreducible k-points) on 4 vCPUs (AMD EPYC), summing to 95 s.", "Together these used 41 vCPU-minutes."]}}